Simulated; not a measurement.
{"formula": "Sc3Rh5", "space_group": "Cmmm", "property": "relaxed structure and formation energy", "method": {"name": "r²SCAN", "program": "dft", "known_error": "On alloys and other crystals with few anions or none in our tests, it missed measured formation enthalpies by 0.05 eV per atom and volumes by 1.5% on average. Its competing phases and elements may have used any of our builds. Put on one zero, their energies agreed within 0.13 meV per atom in nine of ten, but about one magnetic run in fifty ended in another state."}, "notes": ["A learned potential took the relaxation's first steps, and DFT finished it. No distortion of lower symmetry was looked for, except any that an order of spins or orbitals brings, so the crystal may be unstable against one.", "The hull is built from a list of measured and predicted phases of these elements, in the same method. Most of those were relaxed by a learned potential and then loosely by DFT, which in a few left the potential's cell as it was.", "In our tests the cohesive energies of 22 transition metals missed by 0.4 eV per atom on average, and a compound carries its elements' errors in proportion.", "The states at the Fermi level are averaged over about 0.1 eV.", "A label such as Sc1 counts that element's sites, in the structure's order.", "The formation energy is relative to hcp Sc (ferromagnetic in r²SCAN, unlike the real metal; the moments lower that metal by about 40 meV per Sc atom) and fcc Rh.", "Our list of phases has no other structure of this formula, so none was compared."], "structure": {"cell": {"a": 7.058, "b": 8.406, "c": 4.22}, "sites": [["Sc", "2a", 0, 0, 0], ["Sc", "4j", 0, 0.286, 0.5], ["Rh", "2b", 0.5, 0, 0], ["Rh", "4e", 0.25, 0.25, 0], ["Rh", "4h", 0.2211, 0, 0.5]], "relaxed_in": "r²SCAN", "before_relaxation": {"source": "a calculated one from the Alexandria database", "space_group": "Cmmm", "cell": {"a": 7.107, "b": 8.451, "c": 4.264}, "sites": [["Sc", "2a", 0, 0, 0], ["Sc", "4j", 0, 0.286, 0.5], ["Rh", "2b", 0.5, 0, 0], ["Rh", "4e", 0.25, 0.25, 0], ["Rh", "4h", 0.22, 0, 0.5]]}}, "values": {"formation_energy_eV_per_atom": -0.817, "energy_above_hull_meV_per_atom": 43, "cohesive_energy_eV_per_atom": 5.73, "band_gap_eV": 0.0, "states_at_fermi_level_per_eV_per_atom": 0.75, "unenhanced_sommerfeld_coefficient_mJ_per_K2_per_mol_of_atoms": 1.76, "density_g_per_cm3": 8.61, "volume_Å3_per_atom": 15.65, "magnetic_order": "none", "dimensions_of_bonding": 3, "is_polar": false, "nearest_neighbours_Å": {"Sc–Rh": 2.62, "Rh–Rh": 2.74}, "neighbours": {"Sc1": "8 Rh (4 at 2.62 and 4 at 2.74 Å) and 4 Sc at 3.20 Å", "Sc2": "10 Rh (2 at 2.67, 6 at 2.77 and 2 at 2.87 Å) and 2 Sc at 3.20 Å", "Rh1": "8 Rh (4 at 2.74 and 4 at 2.89 Å) and 4 Sc at 2.77 Å [cuboctahedron]", "Rh2": "6 Sc (2 at 2.74 and 4 at 2.77 Å) and 6 Rh (2 at 2.74 and 4 at 2.98 Å) [cuboctahedron]", "Rh3": "6 Sc (2 at 2.62, 2 at 2.67 and 2 at 2.87 Å) and 7 Rh (2 at 2.89, 4 at 2.98 and 1 at 3.12 Å)"}, "lowest_mixture_of_other_formulas": [{"formula": "ScRh", "space_group": "Pm-3m", "share_of_atoms": 0.5, "formation_energy_eV_per_atom": -1.075, "structure_is_from": "the Materials Project"}, {"formula": "ScRh3", "space_group": "Pm-3m", "share_of_atoms": 0.5, "formation_energy_eV_per_atom": -0.646, "structure_is_from": "the Materials Project"}], "energy_above_that_mixture_meV_per_atom": 43}, "notes_on_the_results": {"notes": ["The relaxed crystal is itself among the listed phases, one from Alexandria.", "No lower state came from starting with parallel or opposed spins. The first, coarse run had moments, which died in the relaxation."]}, "run_times": {"relaxation_and_ground_state": ["The learned potential PET-MAD, first guess at the structure, which DFT may not use (8 atoms): 10 s on 4 vCPUs (AMD EPYC).", "r²SCAN single point, 8 runs (8 atoms): from 7 s (288 k-points, light settings) to 18 s (686 k-points) on 4 vCPUs (AMD EPYC), summing to 95 s.", "r²SCAN single point, 4 runs (16 atoms, spin-polarised, light settings): from 12 s (5×5×5 k-mesh) to 18 s (160 k-points) on 16 vCPUs (AMD EPYC), summing to 54 s.", "r²SCAN relaxation, 2 runs (8 atoms, 288 k-points, spin-polarised, 6 steps): 14 to 16 s each on 16 vCPUs (AMD EPYC).", "r²SCAN single point with band energies (8 atoms, 360 k-points, bands at 275 k-points): 10 s on 16 vCPUs (AMD EPYC).", "Together these used 32 vCPU-minutes."]}}